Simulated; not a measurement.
{"formula": "Cs3VO2(SO4)2", "space_group": "P2/c", "property": "orbital make-up of the electronic states", "method": {"name": "r²SCAN, with Löwdin's projections of the states", "program": "our DFT code", "known_error": "In our tests on 61 crystals, our DFT code and VASP agreed within 0.05 eV on a centre and 1 point on a share nine times in ten, but another choice of orbitals often changes a share by 10 to 60% of itself, and typically moves a centre by 0.1 eV, or by 0.3 for an early metal's d and 0.7 for a metal's p."}, "notes": ["Our DFT code projects the states on free atoms' orbitals, made orthogonal by Löwdin's method, and our own script averages over energy, so counts and shares are approximate.", "A shell's centre is the mean energy of the middle 80% of its filled states, over all its element's atoms, and its marks are the means around their 10% and 90% points. Its count includes its share of the bonds, so a formally empty shell has one too.", "What a shell has below the lowest energy that is counted, as in the 2s bands of N, O and F, is left out, so its count can be short.", "Energies are from the valence-band top, and states are counted down to −12 eV, or −17 for Cs 5p. A shell may have gaps between its marks, so its centre is a mean and needn't be a level. Weight in a distant band can pull a mark far out, and the centre too.", "The shares of the highest filled and the lowest empty state are means over any states that are degenerate with them. Those within 0.3 eV can differ, since a flatter band nearby can outweigh that state.", "The rest of the states lies in shells that aren't named, such as most elements' outer s, or in no orbital, as between the atoms. Most metals' empty p shells aren't projected on, so their neighbours' counts and shares take in part of that weight.", "The empty d shell of Cs isn't projected on, so the other atoms' shares take in part of that weight.", "These states are calculated without spin–orbit coupling, which would split Cs 5p.", "The remaining notes are on the crystal's structure and ground state.", "In a chromate or an alkali metal's vanadate, the gap in r²SCAN can be too wide, as four were by 15 to 23% in our tests."], "values": {"filled_shells": {"Cs 5p": {"electrons_per_atom": 6.0, "centre_eV": -5.82, "lower_mark_eV": -6.5, "upper_mark_eV": -4.9}, "V 3d": {"electrons_per_atom": 3.0, "centre_eV": -2.72, "lower_mark_eV": -5.0, "upper_mark_eV": -1.6}, "S 3p": {"electrons_per_atom": 1.2, "centre_eV": -6.0, "lower_mark_eV": -6.9, "upper_mark_eV": -3.7}, "O 2p": {"electrons_per_atom": 4.9, "centre_eV": -2.54, "lower_mark_eV": -6.4, "upper_mark_eV": -0.4}}, "shares_within_0.3_eV_of_the_valence_band_top_percent": {"O 2p": 98, "the rest": 2}, "shares_within_0.3_eV_of_the_conduction_band_bottom_percent": {"V 3d": 71, "O 2p": 24, "S 3p": 1, "the rest": 4}, "shares_of_the_highest_filled_state_percent": {"O 2p": 98, "the rest": 2}, "shares_of_the_lowest_empty_state_percent": {"V 3d": 72, "O 2p": 24, "S 3p": 1, "the rest": 4}}, "structure": {"cell": {"a": 12.153, "b": 8.791, "c": 12.681, "beta": 110.1}, "sites": [["Cs", "2e", 0, 0.1164, 0.25], ["Cs", "2f", 0.5, 0.3144, 0.25], ["Cs", "4g", 0.0127, 0.2858, 0.9523], ["Cs", "4g", 0.3817, 0.151, 0.8554], ["V", "4g", 0.3229, 0.3231, 0.4746], ["S", "4g", 0.1835, 0.4859, 0.2983], ["S", "4g", 0.238, 0.0252, 0.5611], ["O", "4g", 0.1338, 0.4133, 0.1893], ["O", "4g", 0.1524, 0.397, 0.3876], ["O", "4g", 0.1582, 0.001, 0.1239], ["O", "4g", 0.1511, 0.355, 0.7973], ["O", "4g", 0.191, 0.039, 0.9475], ["O", "4g", 0.2401, 0.2009, 0.5492], ["O", "4g", 0.3157, 0.4675, 0.3459], ["O", "4g", 0.3576, 0.0252, 0.1222], ["O", "4g", 0.3961, 0.1921, 0.4374], ["O", "4g", 0.4109, 0.4154, 0.5797]], "relaxed_in": "r²SCAN", "starting_structure": "a calculated one from the Materials Cloud three-dimensional crystals database, as copied in the data set Massive Atomic Diversity"}, "ground_state": {"method": "r²SCAN", "program": "our DFT code", "energy_above_hull_meV_per_atom": 6, "magnetic_order": "none"}, "notes_on_the_results": {"notes": ["The highest energy at which Cs 5p holds most of the states is −5.34 eV, with no empty range between that and the next filled states."]}, "run_times": {"this_property": ["Our DFT code, r²SCAN single point with density of states (64 atoms, 3×3×3 k-mesh, 175-point k-mesh for the density of states): 12 min on 16 vCPUs (Intel Xeon)."]}}